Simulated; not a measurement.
{"material": "amorphous Ta₄₄Al₃₆Hf₂₀ oxide", "family": "amorphous high-κ oxides", "design": {"base": "Ta", "second": "Al", "second_percent": 36, "third": "Hf", "third_percent": 20, "fourth": null, "fourth_percent": 0, "nitrogen": 0}, "nominal_atomic_percent": {"Al": 11.84, "Hf": 6.58, "O": 67.11, "Ta": 14.47}, "method": "One cell of this glass, which learned potentials quenched from the melt and DFT then relaxed. One cell's values scatter about the glass's. Springs kept the hot anions from pairing. So fast a quench leaves more disorder than a real glass has, and the composition may really crystallise or unmix. VASP then calculated the cells in r²SCAN+rVV10 at one k-point, without spin. A cell counts as relaxed if no force is over 0.15 eV/Å. A learned potential proposes how the ions follow a strain or a field, and directions in which it slides are pinned. That can leave one cell's modulus a fifth too high. The moduli are Voigt's averages, an upper bound. Neighbours are counted within 1.32 times the cation's usual distance to its three nearest anions, and their means are over the cations. The mean bond length averages each kind of bond's median. The formation energy is from the elements' crystals and molecules, whose runs had their own cutoff and k-meshes, with no correction. The electrons' responses are plain r²SCAN's. The spectrum is of independent electrons on a finer mesh, with the empty bands raised by HSE06's shift. Tauc's line is fitted where α is 30,000 to 200,000 per cm, and no gap is given where it ends well below the cells' lowest transitions. The index is at 633 nm, from ε∞ in a finite field, with that spectrum's dispersion.", "check_against_measurements": {"summary": "Against measurements on dense films and bulk glasses of oxides and oxynitrides, this method's mean error, and its root-mean-square error in a change, were: density 1% low and 5% (45 cases); Young's modulus 18% low and 21% (29 cases); index 1% high and 3% (34 cases); dielectric constant κ 3% low and 37% (76 cases); Tauc gap 13% low and 23% (31 cases, and 1 with no value). Over amorphous materials of all sorts, they were 1% high and 2% for 50 bond lengths, and 1% high and 13% for 53 coordination numbers. No formation energy or thermal conductivity was compared.", "properties": {"density": {"bar": "met", "least_change_taken_as_resolved": "12%"}, "Young's modulus": {"bar": "missed, with an error in a change of 21% (23% among films), against a bar of 11% and 64% for predicting no change", "least_change_taken_as_resolved": "26%"}, "refractive index": {"bar": "missed, with an error in a change of 4.1% among films, against a bar of 3.5% and 19% for predicting no change", "least_change_taken_as_resolved": "7%"}, "dielectric constant κ": {"bar": "missed, with an error in a change of 37% (45% among films), against a bar of 15% and 90% for predicting no change", "least_change_taken_as_resolved": "57%"}, "Tauc gap": {"bar": "missed, with an error in a change of 23%, against a bar of 9% and 39% for predicting no change", "least_change_taken_as_resolved": "26%"}, "mean bond length": {"bar": "missed, with an error in a change of 2.7% among films, against a bar of 2% and 22% for predicting no change", "least_change_taken_as_resolved": "4%"}, "mean coordination number": {"bar": "missed, with an error in a change of 13% (15% among films), against a bar of 10% and 69% for predicting no change", "least_change_taken_as_resolved": "17%"}}}, "atoms_in_the_cell": {"Al": 11, "Hf": 6, "O": 66, "Ta": 15}, "density_g_per_cm3": 6.551, "youngs_modulus_gpa": 86.211, "mean_coordination": 5.281, "mean_bond_length_angstrom": 1.936, "formation_energy_ev_per_atom": -3.174, "static_dielectric_constant": 13.076, "refractive_index": 1.924, "tauc_gap_ev": 5.001, "bulk_modulus_gpa": 55.049, "shear_modulus_gpa": 34.791, "electronic_dielectric_constant": 3.586, "hse06_gap_between_levels_at_gamma_ev": 4.619, "failures": [], "structure_from_the_learned_potential": {"cubic_cell_side_angstrom": 11.049, "positions_angstrom": {"Al": [[8.905, 7.245, 7.562], [8.987, 8.902, 4.965], [0.177, 9.667, 7.178], [1.7, 0.159, 9.897], [6.512, 8.239, 7.082], [11.042, 8.457, 9.623], [1.939, 4.952, 6.411], [5.598, 0.313, 6.355], [1.787, 3.899, 0.31], [10.381, 2.989, 4.245], [1.603, 4.914, 3.444]], "Hf": [[6.873, 11.027, 9.199], [2.478, 1.93, 3.05], [4.322, 5.002, 1.875], [7.142, 2.48, 1.016], [0.444, 7.548, 4.287], [5.673, 8.248, 0.274]], "O": [[5.667, 5.055, 3.463], [2.06, 7.77, 1.14], [7.091, 0.65, 1.988], [5.748, 3.9, 6.179], [5.339, 7.65, 5.911], [0.356, 5.946, 2.6], [6.706, 6.543, 10.864], [1.064, 5.703, 5.029], [10.665, 8.866, 5.597], [8.773, 0.301, 9.386], [3.511, 0.333, 9.827], [1.239, 7.236, 9.702], [2.259, 2.441, 10.613], [6.852, 4.172, 8.77], [7.129, 2.854, 3.101], [7.976, 10.157, 4.351], [2.107, 1.031, 4.922], [3.742, 8.574, 3.668], [7.306, 8.69, 1.535], [0.819, 5.013, 7.753], [6.369, 1.33, 5.02], [9.562, 7.976, 3.505], [2.242, 8.068, 5.545], [9.149, 1.874, 0.947], [4.116, 2.86, 3.918], [10.2, 8.342, 8.081], [9.992, 8.705, 10.997], [9.451, 1.509, 3.97], [9.414, 5.957, 6.456], [9.37, 5.766, 8.996], [2.896, 10.936, 3.077], [5.395, 3.572, 0.871], [10.217, 0.129, 7.065], [1.273, 9.056, 3.334], [1.564, 10.491, 0.58], [0.112, 4.289, 0.331], [1.28, 1.325, 8.315], [8.24, 4.257, 0.276], [2.449, 3.96, 1.998], [2.96, 5.097, 10.85], [3.199, 5.818, 3.541], [1.057, 3.289, 3.937], [9.638, 2.917, 8.465], [6.616, 9.368, 10.034], [0.821, 9.909, 8.983], [1.773, 10.378, 6.552], [9.557, 4.037, 3.069], [9.125, 6.595, 1.213], [4.312, 9.542, 1.054], [0.059, 0.936, 10.35], [3.789, 1.559, 1.485], [2.256, 3.212, 6.467], [9.77, 10.309, 2.033], [4.352, 3.124, 9.156], [3.443, 5.777, 6.329], [4.19, 7.847, 9.831], [6.632, 1.469, 7.681], [6.255, 10.032, 7.405], [10.208, 3.418, 5.928], [4.462, 6.755, 1.14], [4.29, 1.465, 7.015], [0.709, 1.585, 2.112], [7.259, 7.062, 8.27], [6.141, 1.422, 10.506], [4.348, 10.434, 5.492], [8.1, 8.28, 6.29]], "Ta": [[9.998, 5.01, 1.584], [2.718, 9.967, 4.813], [2.636, 9.478, 1.789], [4.076, 1.855, 10.743], [7.745, 0.818, 3.713], [7.715, 5.445, 9.867], [10.144, 4.537, 7.408], [10.245, 1.166, 8.585], [5.648, 3.04, 7.867], [2.802, 6.968, 10.647], [5.782, 3.425, 4.329], [3.828, 7.071, 4.997], [10.537, 0.706, 1.114], [9.095, 8.509, 1.598], [2.404, 1.424, 6.758]]}}, "structure_relaxed_by_dft": {"cubic_cell_side_angstrom": 10.92, "positions_angstrom": {"Al": [[8.923, 7.232, 7.535], [8.774, 8.912, 5.005], [0.084, 9.735, 7.143], [1.703, 0.466, 9.907], [6.396, 8.025, 6.996], [10.837, 8.785, 9.705], [2.128, 4.805, 6.401], [5.673, 0.171, 6.145], [1.769, 3.849, 0.147], [10.225, 2.99, 4.108], [1.641, 4.88, 3.331]], "Hf": [[6.876, 10.799, 9.024], [2.405, 1.825, 2.947], [4.426, 4.834, 1.933], [7.133, 2.383, 0.924], [0.301, 7.331, 4.509], [5.525, 8.074, 0.21]], "O": [[5.854, 4.913, 3.367], [1.944, 7.467, 1.134], [6.813, 0.584, 1.811], [5.715, 3.759, 6.119], [5.321, 7.522, 5.715], [0.281, 5.924, 2.721], [6.577, 6.35, 10.782], [1.287, 5.571, 5.019], [10.454, 8.926, 5.606], [8.729, 0.339, 9.309], [3.506, 0.288, 9.679], [1.152, 7.561, 9.607], [2.235, 2.278, 10.556], [6.808, 4.013, 8.742], [7.125, 2.702, 2.973], [7.59, 10.1, 4.604], [2.133, 1.005, 4.86], [3.555, 8.385, 3.592], [7.04, 8.385, 1.717], [1.013, 4.788, 7.739], [6.242, 1.287, 4.795], [9.265, 7.861, 3.596], [2.139, 7.968, 5.578], [9.03, 1.684, 1.005], [4.088, 2.914, 3.678], [9.921, 8.532, 8.2], [9.944, 9.298, 0.282], [9.29, 1.521, 4.054], [9.892, 6.281, 6.325], [9.324, 5.778, 8.758], [2.754, 10.713, 3.011], [5.315, 3.421, 0.74], [10.089, 0.352, 6.931], [1.081, 8.808, 3.353], [1.482, 10.292, 0.555], [0.105, 4.209, 0.401], [1.317, 1.552, 8.216], [8.252, 4.289, 0.292], [2.474, 4.018, 1.803], [2.59, 5.049, 10.138], [3.312, 5.646, 3.547], [1.025, 3.247, 3.718], [9.583, 3.052, 8.359], [6.696, 9.193, 10.028], [0.642, 10.198, 8.907], [1.744, 10.311, 6.551], [9.358, 4.048, 2.975], [9.245, 6.776, 0.934], [4.139, 9.263, 1.044], [0.035, 1.164, 10.349], [3.774, 1.437, 1.472], [2.49, 3.127, 6.255], [9.143, 10.33, 2.406], [4.266, 3.004, 8.985], [3.545, 5.752, 6.455], [4.179, 7.708, 9.575], [6.743, 1.334, 7.454], [6.152, 9.785, 7.331], [10.093, 3.586, 5.749], [4.269, 6.471, 0.936], [4.385, 1.298, 6.949], [0.587, 1.221, 2.218], [7.185, 6.878, 8.203], [6.129, 1.388, 10.202], [4.287, 10.219, 5.387], [7.988, 8.076, 6.265]], "Ta": [[9.829, 5.031, 1.505], [2.615, 9.836, 4.768], [2.462, 9.161, 1.816], [4.148, 1.782, 10.621], [7.721, 0.702, 3.479], [7.63, 5.413, 9.666], [10.191, 4.608, 7.279], [10.179, 1.28, 8.522], [5.646, 2.841, 7.767], [2.71, 6.878, 10.379], [5.781, 3.25, 4.262], [3.721, 6.939, 4.99], [10.353, 0.374, 1.096], [8.828, 8.455, 1.792], [2.485, 1.355, 6.72]]}}, "run_times": ["melt and quench on the learned potential PET-MAD-S 1.6 (with VASP's single points, to correct its pressure), 6 runs (97 to 100 atoms): 6,349 to 11,563 s each on 4 vCPUs (AMD EPYC).", "r²SCAN+rVV10 relaxation in VASP, 6 runs (97 to 100 atoms): 601 to 2,305 s each on 16 vCPUs (AMD EPYC, Intel Xeon).", "r²SCAN response to a field in VASP, 4 runs (97 to 100 atoms): 827 to 2,444 s each on 16 vCPUs (AMD EPYC, Intel Xeon).", "r²SCAN+rVV10 force constants in VASP, 4 runs (97 to 100 atoms): 513 to 740 s each on 16 vCPUs (AMD EPYC, Intel Xeon).", "r²SCAN+rVV10 elastic constants in VASP, 5 runs (98 to 100 atoms): 1,021 to 1,657 s each on 16 vCPUs (AMD EPYC).", "HSE06 levels in VASP, 4 runs (97 to 100 atoms): 217 to 256 s each on 16 vCPUs (AMD EPYC).", "r²SCAN optical spectrum in VASP, 4 runs (97 to 100 atoms): 648 to 875 s each on 16 vCPUs (AMD EPYC).", "r²SCAN+rVV10 elastic constants in VASP, with no result: 1,369 s on 16 vCPUs (AMD EPYC)."]}